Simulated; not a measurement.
{"material": "amorphous Sc₀.₆Zr₀.₄O₁.₇ on Si", "family": "amorphous insulators on silicon, germanium and other cubic channels", "design": {"channel": "Si", "host": "Sc", "guest": "Zr", "share": 0.4, "nitrogen": 0}, "what": "one periodic stack of amorphous Sc₀.₆Zr₀.₄O₁.₇ and Si(001), with two interfaces", "formula": "Sc26Zr17O89Si88", "method": "A stack is periodic, with two abrupt interfaces on Si(001), and has no native oxide, interlayer, hydrogen or fixed charge. The insulator has just enough extra anions to take the electrons of the faces' cut bonds. The insulator was melted and quenched between the faces by the learned potential PET-MAD, with every mass set to 25 u, under restraints that keep the channel whole, its back bonds free of anions, the anions apart and the film unpolarised. Then r²SCAN relaxed it for up to about eight steps at one k-point, with the channel's inner planes held, and lined up the two sides by the potentials at their atoms. The insulator's edges are medians over 6 cells of the glass alone, which PET-MAD quenched and r²SCAN relaxed. They are from PBE0 with 1/ε∞ of exact exchange, in one snapshot of PET-MAD's zero-point and 300 K vibrations. The channel's edges are HSE06's at r²SCAN's lattice, with the valence edge raised as spin–orbit coupling raises r²SCAN's. The code is our DFT code, but for the channel's lattice and spin–orbit shift and the glass's ε∞, which are VASP's.", "check_against_measurements": {"summary": "This method failed its check, against internal photoemission from one group on 12 channels and photoemission from seven groups on silicon. Between channels, a change in the insulator's conduction edge over the channel's valence edge was 0.68 eV off (root mean square), where 0.5 was allowed and predicting no change gives 0.70. A change of insulator was 0.69 eV off for electrons, against 0.64, and 0.87 for holes, against 0.92. Without silica, both were about twice as far off as predicting no change. Against internal photoemission, the conduction edges of insulators other than silica lay 0.5 eV too low on silicon, on average, and 0.5 eV too high on germanium. Barriers for holes were 0.7 eV too high on average, and Al₂O₃'s and HfO₂'s on silicon 0.9 to 2.3 eV too high. Nine of the alloy channels weren't compared, SiGe among them. The channel's gap, which the barrier for electrons subtracts, is unchecked, as are the density, the permittivity and the bonds.", "properties": {}}, "caveats": ["The potential feels no long-range field, and it sets where the ions near the interface end up, and so the interface's dipole. Melting eight pairs again in r²SCAN moved their mean barriers by up to 0.7 eV, and the standard errors leave that out.", "A stack has a gap if r²SCAN gives it over 0.3 eV at its one k-point. The others are averaged in, and the mean is unsound if they are the majority.", "By our own rule, a cell is partly crystallised if its cations' strongest Bragg peak is over half a perfect crystal's. Glassy ones have 0.15 to 0.4 of it, and some lie between.", "The hybrid's gaps of these glasses can miss those of real films by about 2 eV either way. Silica's is 9.9 eV against a measured 8.9 (Afanas'ev and Stesmans, 2000)."], "against_photoemission": "This very pair wasn't compared. In the check's Sc₂O₃ on Si, the insulator's conduction edge over the channel's valence edge is 0.33 eV below one group's measured value, and the barrier for holes is 0.51 eV above what follows from that group's gap of the insulator. This design may miss by another amount.", "this_stack": {"electron_barrier_ev": 1.336, "hole_barrier_ev": 3.183, "r2scan_gap_at_one_k_point_ev": 1.173}, "mean_of_all_stacks": {"electron_barrier_ev": 1.324, "hole_barrier_ev": 3.195, "percent_with_a_gap": 100.0}, "partly_crystallised": false, "strongest_bragg_peak_of_the_cations": 0.465, "mean_atom_of_the_channel_faces": {"bonds_to_insulator_anions": 2.062, "bonds_to_insulator_cations": 0.0, "bonds_along_the_face": 0.0, "share_with_under_four_bonds": 0.0}, "largest_force_left_ev_angstrom": 0.081, "quench_ps": 13.8, "structure_from_learned_potential": {"lattice_angstrom": [[10.88, 0.0, 0.0], [0.0, 10.88, 0.0], [0.0, 0.0, 29.637]], "sites_fractional": [["Si", 0.991, 0.9826, 0.4617], ["Si", 0.2564, 0.2939, 0.4689], ["Si", 0.9747, 0.4915, 0.4606], ["Si", 0.2769, 0.7865, 0.4586], ["Si", 0.4835, 0.9968, 0.458], ["Si", 0.7698, 0.277, 0.4631], ["Si", 0.4833, 0.4829, 0.4625], ["Si", 0.7661, 0.7946, 0.4609], ["Si", 0.1218, 0.3863, 0.4158], ["Si", 0.3642, 0.1409, 0.4189], ["Si", 0.126, 0.8779, 0.4123], ["Si", 0.3817, 0.6322, 0.4169], ["Si", 0.6233, 0.3748, 0.4152], ["Si", 0.8803, 0.1308, 0.4178], ["Si", 0.6251, 0.8892, 0.4119], ["Si", 0.8671, 0.6352, 0.4166], ["Si", 0.0035, 0.253, 0.3693], ["Si", 0.2508, 0.0081, 0.3687], ["Si", 0.9995, 0.7499, 0.3681], ["Si", 0.2532, 0.5062, 0.3695], ["Si", 0.4981, 0.25, 0.3691], ["Si", 0.7567, 0.009, 0.3679], ["Si", 0.5041, 0.7526, 0.3681], ["Si", 0.7469, 0.5039, 0.369], ["Si", 0.125, 0.125, 0.3212], ["Si", 0.375, 0.375, 0.3212], ["Si", 0.125, 0.625, 0.3212], ["Si", 0.375, 0.875, 0.3212], ["Si", 0.625, 0.125, 0.3212], ["Si", 0.875, 0.375, 0.3212], ["Si", 0.625, 0.625, 0.3212], ["Si", 0.875, 0.875, 0.3212], ["Si", 0.0, 0.0, 0.2753], ["Si", 0.25, 0.25, 0.2753], ["Si", 0.0, 0.5, 0.2753], ["Si", 0.25, 0.75, 0.2753], ["Si", 0.5, 0.0, 0.2753], ["Si", 0.75, 0.25, 0.2753], ["Si", 0.5, 0.5, 0.2753], ["Si", 0.75, 0.75, 0.2753], ["Si", 0.125, 0.375, 0.2294], ["Si", 0.375, 0.125, 0.2294], ["Si", 0.125, 0.875, 0.2294], ["Si", 0.375, 0.625, 0.2294], ["Si", 0.625, 0.375, 0.2294], ["Si", 0.875, 0.125, 0.2294], ["Si", 0.625, 0.875, 0.2294], ["Si", 0.875, 0.625, 0.2294], ["Si", 0.0, 0.25, 0.1835], ["Si", 0.25, 0.0, 0.1835], ["Si", 0.0, 0.75, 0.1835], ["Si", 0.25, 0.5, 0.1835], ["Si", 0.5, 0.25, 0.1835], ["Si", 0.75, 0.0, 0.1835], ["Si", 0.5, 0.75, 0.1835], ["Si", 0.75, 0.5, 0.1835], ["Si", 0.125, 0.125, 0.1377], ["Si", 0.375, 0.375, 0.1377], ["Si", 0.125, 0.625, 0.1377], ["Si", 0.375, 0.875, 0.1377], ["Si", 0.625, 0.125, 0.1377], ["Si", 0.875, 0.375, 0.1377], ["Si", 0.625, 0.625, 0.1377], ["Si", 0.875, 0.875, 0.1377], ["Si", 0.0061, 0.9921, 0.0912], ["Si", 0.2551, 0.2471, 0.0923], ["Si", 0.0019, 0.4957, 0.0909], ["Si", 0.2571, 0.7464, 0.0894], ["Si", 0.5055, 0.9932, 0.0902], ["Si", 0.7566, 0.2447, 0.0907], ["Si", 0.502, 0.4965, 0.0914], ["Si", 0.7556, 0.7469, 0.0918], ["Si", 0.1296, 0.3676, 0.0456], ["Si", 0.3828, 0.1245, 0.0469], ["Si", 0.1275, 0.8654, 0.0429], ["Si", 0.386, 0.6202, 0.0415], ["Si", 0.629, 0.3703, 0.0473], ["Si", 0.8837, 0.1157, 0.0442], ["Si", 0.6341, 0.8652, 0.0429], ["Si", 0.8848, 0.6282, 0.0453], ["Si", 0.0373, 0.2123, 0.0002], ["Si", 0.2482, 0.0069, 0.0026], ["Si", 0.0081, 0.7397, 0.9917], ["Si", 0.2276, 0.518, 0.0015], ["Si", 0.5102, 0.2444, 0.9994], ["Si", 0.7855, 0.9652, 0.9991], ["Si", 0.5464, 0.7113, 0.9948], ["Si", 0.7499, 0.5056, 0.0045], ["O", 0.5066, 0.9967, 0.8797], ["O", 0.5969, 0.1534, 0.9708], ["Sc", 0.1455, 0.5971, 0.9124], ["O", 0.2816, 0.7156, 0.8953], ["Sc", 0.6713, 0.9532, 0.545], ["Sc", 0.1245, 0.3526, 0.837], ["O", 0.5045, 0.2527, 0.8781], ["O", 0.5192, 0.7584, 0.9436], ["O", 0.0004, 0.7687, 0.7877], ["O", 0.0147, 0.7755, 0.5669], ["Sc", 0.2016, 0.6555, 0.6471], ["Sc", 0.6305, 0.6413, 0.8975], ["O", 0.1552, 0.2574, 0.614], ["Sc", 0.1271, 0.8946, 0.8179], ["Zr", 0.6383, 0.3783, 0.8454], ["O", 0.5801, 0.4243, 0.6227], ["Sc", 0.5768, 0.5032, 0.7476], ["Zr", 0.8862, 0.3663, 0.9094], ["O", 0.2454, 0.2421, 0.8819], ["Sc", 0.6305, 0.1986, 0.7559], ["O", 0.9959, 0.2453, 0.949], ["Zr", 0.9283, 0.8499, 0.6225], ["Zr", 0.4566, 0.8418, 0.6364], ["O", 0.7623, 0.2757, 0.8002], ["Zr", 0.3797, 0.1276, 0.8481], ["Zr", 0.5995, 0.9162, 0.8172], ["O", 0.5082, 0.349, 0.7887], ["O", 0.5471, 0.0451, 0.5052], ["O", 0.4742, 0.1823, 0.7192], ["Sc", 0.3029, 0.3489, 0.5846], ["Sc", 0.451, 0.1168, 0.5676], ["O", 0.4745, 0.8801, 0.7638], ["O", 0.9409, 0.2081, 0.5913], ["O", 0.8992, 0.4866, 0.6866], ["O", 0.7577, 0.5196, 0.5678], ["O", 0.8769, 0.3807, 0.4705], ["O", 0.8001, 0.9792, 0.5938], ["Zr", 0.3744, 0.6235, 0.8403], ["Sc", 0.3772, 0.032, 0.7434], ["O", 0.1239, 0.6238, 0.9873], ["O", 0.2018, 0.4273, 0.7764], ["O", 0.0077, 0.0312, 0.7894], ["Sc", 0.6415, 0.1103, 0.9082], ["O", 0.0742, 0.9954, 0.6039], ["Sc", 0.0631, 0.8575, 0.7187], ["O", 0.0721, 0.7855, 0.6567], ["O", 0.2147, 0.7621, 0.5068], ["O", 0.7168, 0.8046, 0.7762], ["O", 0.1428, 0.1068, 0.9806], ["O", 0.3139, 0.9483, 0.9592], ["O", 0.6871, 0.532, 0.8018], ["O", 0.002, 0.7331, 0.9335], ["O", 0.6529, 0.6044, 0.9769], ["O", 0.3848, 0.8881, 0.4717], ["O", 0.8827, 0.8905, 0.6918], ["Zr", 0.2223, 0.0908, 0.6475], ["Zr", 0.8739, 0.1263, 0.8233], ["Sc", 0.5329, 0.2675, 0.6615], ["O", 0.6928, 0.3564, 0.7215], ["O", 0.7598, 0.9971, 0.8586], ["O", 0.535, 0.6834, 0.6042], ["Zr", 0.1762, 0.8742, 0.5592], ["O", 0.7561, 0.9911, 0.9448], ["Sc", 0.8212, 0.6725, 0.8045], ["O", 0.0113, 0.9642, 0.8818], ["O", 0.7284, 0.043, 0.7736], ["O", 0.2235, 0.9136, 0.7583], ["O", 0.013, 0.5485, 0.5083], ["O", 0.2506, 0.4764, 0.9492], ["O", 0.7184, 0.2456, 0.5127], ["Sc", 0.1131, 0.1152, 0.9045], ["O", 0.2355, 0.2171, 0.705], ["O", 0.2827, 0.1706, 0.7892], ["Zr", 0.7849, 0.1483, 0.6266], ["O", 0.0639, 0.0177, 0.5083], ["O", 0.5087, 0.0836, 0.7998], ["O", 0.2755, 0.0465, 0.5719], ["O", 0.2034, 0.2697, 0.5202], ["O", 0.7822, 0.7392, 0.8718], ["Sc", 0.9458, 0.601, 0.5664], ["O", 0.3619, 0.4001, 0.4741], ["Zr", 0.752, 0.5259, 0.6463], ["O", 0.8008, 0.3407, 0.6304], ["Zr", 0.8741, 0.3791, 0.7445], ["O", 0.0234, 0.467, 0.8811], ["O", 0.9962, 0.2768, 0.7851], ["O", 0.4398, 0.4186, 0.7006], ["Zr", 0.8723, 0.8714, 0.9076], ["O", 0.3771, 0.7022, 0.6785], ["O", 0.2554, 0.9909, 0.8643], ["Sc", 0.6294, 0.6395, 0.5507], ["O", 0.7441, 0.4849, 0.8876], ["O", 0.9978, 0.217, 0.8664], ["O", 0.8311, 0.6906, 0.6199], ["O", 0.432, 0.6067, 0.7749], ["O", 0.5989, 0.8677, 0.6766], ["O", 0.5516, 0.5157, 0.5106], ["Sc", 0.3873, 0.8627, 0.9074], ["O", 0.2334, 0.7156, 0.8078], ["Sc", 0.6295, 0.351, 0.5583], ["Zr", 0.7226, 0.9251, 0.7182], ["O", 0.9328, 0.5306, 0.7798], ["O", 0.4547, 0.2952, 0.5497], ["O", 0.046, 0.5143, 0.6122], ["O", 0.5299, 0.9435, 0.5844], ["O", 0.8908, 0.8602, 0.9834], ["O", 0.503, 0.5082, 0.8779], ["O", 0.2786, 0.7894, 0.6042], ["O", 0.9697, 0.2589, 0.6985], ["O", 0.8709, 0.8958, 0.4773], ["Sc", 0.0886, 0.1476, 0.558], ["O", 0.6969, 0.7811, 0.5123], ["O", 0.8364, 0.4295, 0.9701], ["O", 0.3856, 0.2093, 0.6272], ["O", 0.7546, 0.2459, 0.8844], ["O", 0.3546, 0.9759, 0.6735], ["O", 0.17, 0.6741, 0.7195], ["Sc", 0.1053, 0.6052, 0.7747], ["O", 0.3052, 0.5057, 0.6195], ["O", 0.7074, 0.1119, 0.6873], ["O", 0.2576, 0.4864, 0.8622], ["O", 0.516, 0.7586, 0.8542], ["O", 0.63, 0.59, 0.69], ["O", 0.4288, 0.3327, 0.9682], ["Sc", 0.0867, 0.158, 0.7419], ["Zr", 0.3402, 0.3263, 0.7475], ["Sc", 0.466, 0.5524, 0.6499], ["O", 0.096, 0.0279, 0.6932], ["Sc", 0.3714, 0.38, 0.9079], ["O", 0.6244, 0.1821, 0.5984], ["Zr", 0.9918, 0.3499, 0.638], ["Sc", 0.3403, 0.7494, 0.7455]]}, "structure_after_r2scan": {"lattice_angstrom": [[10.88, 0.0, 0.0], [0.0, 10.88, 0.0], [0.0, 0.0, 29.637]], "sites_fractional": [["Si", 0.9872, 0.9792, 0.46], ["Si", 0.252, 0.2906, 0.4668], ["Si", 0.9705, 0.4897, 0.4591], ["Si", 0.2737, 0.7842, 0.4569], ["Si", 0.4793, 0.995, 0.4564], ["Si", 0.766, 0.2758, 0.4614], ["Si", 0.4786, 0.4792, 0.4604], ["Si", 0.7615, 0.7923, 0.4596], ["Si", 0.1184, 0.3853, 0.4149], ["Si", 0.3609, 0.1397, 0.4183], ["Si", 0.1234, 0.8761, 0.4114], ["Si", 0.3792, 0.6307, 0.4162], ["Si", 0.6204, 0.3732, 0.4142], ["Si", 0.8777, 0.1296, 0.4175], ["Si", 0.6224, 0.8886, 0.4111], ["Si", 0.8634, 0.6336, 0.4161], ["Si", 0.0013, 0.2515, 0.3686], ["Si", 0.2494, 0.0062, 0.3681], ["Si", 0.9971, 0.748, 0.3676], ["Si", 0.2518, 0.5041, 0.3688], ["Si", 0.496, 0.2481, 0.3683], ["Si", 0.7559, 0.0075, 0.3674], ["Si", 0.5023, 0.7512, 0.3675], ["Si", 0.7454, 0.5021, 0.3684], ["Si", 0.125, 0.125, 0.3212], ["Si", 0.375, 0.375, 0.3212], ["Si", 0.125, 0.625, 0.3212], ["Si", 0.375, 0.875, 0.3212], ["Si", 0.625, 0.125, 0.3212], ["Si", 0.875, 0.375, 0.3212], ["Si", 0.625, 0.625, 0.3212], ["Si", 0.875, 0.875, 0.3212], ["Si", 0.0, 0.0, 0.2753], ["Si", 0.25, 0.25, 0.2753], ["Si", 0.0, 0.5, 0.2753], ["Si", 0.25, 0.75, 0.2753], ["Si", 0.5, 0.0, 0.2753], ["Si", 0.75, 0.25, 0.2753], ["Si", 0.5, 0.5, 0.2753], ["Si", 0.75, 0.75, 0.2753], ["Si", 0.125, 0.375, 0.2294], ["Si", 0.375, 0.125, 0.2294], ["Si", 0.125, 0.875, 0.2294], ["Si", 0.375, 0.625, 0.2294], ["Si", 0.625, 0.375, 0.2294], ["Si", 0.875, 0.125, 0.2294], ["Si", 0.625, 0.875, 0.2294], ["Si", 0.875, 0.625, 0.2294], ["Si", 0.0, 0.25, 0.1835], ["Si", 0.25, 0.0, 0.1835], ["Si", 0.0, 0.75, 0.1835], ["Si", 0.25, 0.5, 0.1835], ["Si", 0.5, 0.25, 0.1835], ["Si", 0.75, 0.0, 0.1835], ["Si", 0.5, 0.75, 0.1835], ["Si", 0.75, 0.5, 0.1835], ["Si", 0.125, 0.125, 0.1377], ["Si", 0.375, 0.375, 0.1377], ["Si", 0.125, 0.625, 0.1377], ["Si", 0.375, 0.875, 0.1377], ["Si", 0.625, 0.125, 0.1377], ["Si", 0.875, 0.375, 0.1377], ["Si", 0.625, 0.625, 0.1377], ["Si", 0.875, 0.875, 0.1377], ["Si", 0.0047, 0.9922, 0.0908], ["Si", 0.2543, 0.247, 0.092], ["Si", 0.0013, 0.4956, 0.0907], ["Si", 0.2558, 0.7466, 0.0891], ["Si", 0.5036, 0.9944, 0.09], ["Si", 0.7552, 0.2453, 0.0905], ["Si", 0.5018, 0.496, 0.0911], ["Si", 0.7548, 0.7473, 0.0915], ["Si", 0.1271, 0.3662, 0.0447], ["Si", 0.3799, 0.1239, 0.0458], ["Si", 0.1249, 0.8646, 0.0422], ["Si", 0.3831, 0.6187, 0.041], ["Si", 0.6271, 0.3694, 0.0462], ["Si", 0.8802, 0.115, 0.0434], ["Si", 0.6303, 0.8649, 0.0425], ["Si", 0.883, 0.6275, 0.0448], ["Si", 0.033, 0.2115, 0.9993], ["Si", 0.2443, 0.0064, 0.0021], ["Si", 0.0051, 0.7382, 0.991], ["Si", 0.2248, 0.5165, 0.0008], ["Si", 0.507, 0.2442, 0.9987], ["Si", 0.7817, 0.9631, 0.9987], ["Si", 0.5421, 0.7108, 0.9948], ["Si", 0.747, 0.5063, 0.0044], ["O", 0.4977, 0.9932, 0.8784], ["O", 0.5923, 0.1521, 0.9695], ["Sc", 0.1388, 0.5936, 0.9117], ["O", 0.2736, 0.7128, 0.8936], ["Sc", 0.6626, 0.9497, 0.5434], ["Sc", 0.1155, 0.349, 0.8364], ["O", 0.4972, 0.2488, 0.876], ["O", 0.5119, 0.7553, 0.9431], ["O", 0.9926, 0.7642, 0.787], ["O", 0.0083, 0.7713, 0.5658], ["Sc", 0.193, 0.6526, 0.6457], ["Sc", 0.6227, 0.6377, 0.8974], ["O", 0.1452, 0.2538, 0.6121], ["Sc", 0.12, 0.8908, 0.8164], ["Zr", 0.6307, 0.3737, 0.844], ["O", 0.5697, 0.4213, 0.6204], ["Sc", 0.567, 0.4978, 0.7458], ["Zr", 0.8781, 0.3637, 0.9086], ["O", 0.2383, 0.2389, 0.8805], ["Sc", 0.6207, 0.193, 0.7544], ["O", 0.9896, 0.2436, 0.948], ["Zr", 0.9198, 0.8477, 0.6206], ["Zr", 0.4461, 0.8382, 0.6345], ["O", 0.7513, 0.2696, 0.7987], ["Zr", 0.3718, 0.1231, 0.8467], ["Zr", 0.5917, 0.9121, 0.8159], ["O", 0.4994, 0.3443, 0.7869], ["O", 0.5401, 0.0433, 0.5042], ["O", 0.4642, 0.1777, 0.7174], ["Sc", 0.2925, 0.3457, 0.5829], ["Sc", 0.4412, 0.1137, 0.5661], ["O", 0.4651, 0.8745, 0.7627], ["O", 0.9316, 0.2035, 0.59], ["O", 0.8874, 0.4832, 0.6853], ["O", 0.748, 0.5163, 0.5662], ["O", 0.8737, 0.3782, 0.4697], ["O", 0.7907, 0.9761, 0.592], ["Zr", 0.3669, 0.6203, 0.8394], ["Sc", 0.3684, 0.0262, 0.7419], ["O", 0.1207, 0.6224, 0.9858], ["O", 0.1912, 0.4215, 0.7751], ["O", 0.0001, 0.0276, 0.7883], ["Sc", 0.6339, 0.1066, 0.9075], ["O", 0.0642, 0.9923, 0.6024], ["Sc", 0.0522, 0.8524, 0.7173], ["O", 0.0636, 0.7826, 0.6552], ["O", 0.2121, 0.7597, 0.5055], ["O", 0.7092, 0.7997, 0.7751], ["O", 0.1383, 0.1061, 0.9797], ["O", 0.3079, 0.9482, 0.9579], ["O", 0.6812, 0.5251, 0.7989], ["O", 0.9972, 0.7301, 0.9329], ["O", 0.6494, 0.605, 0.9765], ["O", 0.3822, 0.8853, 0.4701], ["O", 0.8728, 0.8826, 0.6901], ["Zr", 0.2117, 0.0876, 0.6463], ["Zr", 0.8651, 0.1219, 0.8224], ["Sc", 0.5228, 0.2655, 0.66], ["O", 0.6811, 0.3491, 0.7193], ["O", 0.75, 0.9934, 0.8573], ["O", 0.5259, 0.6799, 0.6028], ["Zr", 0.168, 0.8712, 0.557], ["O", 0.7501, 0.9876, 0.9442], ["Sc", 0.8138, 0.668, 0.8036], ["O", 0.0024, 0.9621, 0.8809], ["O", 0.7202, 0.0381, 0.7721], ["O", 0.2142, 0.9087, 0.7565], ["O", 0.0091, 0.546, 0.507], ["O", 0.2466, 0.4752, 0.9481], ["O", 0.712, 0.2443, 0.5109], ["Sc", 0.1055, 0.113, 0.9038], ["O", 0.2254, 0.2137, 0.7034], ["O", 0.2754, 0.1654, 0.7874], ["Zr", 0.7743, 0.1448, 0.6248], ["O", 0.0601, 0.0115, 0.5071], ["O", 0.5, 0.0782, 0.798], ["O", 0.2654, 0.0439, 0.5707], ["O", 0.1964, 0.2655, 0.518], ["O", 0.775, 0.7347, 0.8713], ["Sc", 0.9368, 0.5974, 0.5641], ["O", 0.357, 0.3973, 0.4723], ["Zr", 0.743, 0.523, 0.644], ["O", 0.7905, 0.3367, 0.6287], ["Zr", 0.8626, 0.3761, 0.7434], ["O", 0.0154, 0.4642, 0.8798], ["O", 0.9847, 0.2728, 0.7841], ["O", 0.4294, 0.4143, 0.6987], ["Zr", 0.8656, 0.8674, 0.9073], ["O", 0.367, 0.6983, 0.677], ["O", 0.247, 0.9872, 0.8624], ["Sc", 0.6206, 0.6365, 0.5491], ["O", 0.7358, 0.4814, 0.8855], ["O", 0.9912, 0.2133, 0.8651], ["O", 0.8216, 0.6883, 0.617], ["O", 0.422, 0.6005, 0.7735], ["O", 0.5875, 0.8639, 0.6753], ["O", 0.5453, 0.5106, 0.5093], ["Sc", 0.3801, 0.8596, 0.9068], ["O", 0.2258, 0.7119, 0.8063], ["Sc", 0.6198, 0.349, 0.5559], ["Zr", 0.713, 0.92, 0.7166], ["O", 0.9252, 0.527, 0.778], ["O", 0.4446, 0.2917, 0.5477], ["O", 0.033, 0.5085, 0.6104], ["O", 0.5209, 0.9402, 0.583], ["O", 0.8867, 0.858, 0.982], ["O", 0.4955, 0.5048, 0.8764], ["O", 0.2697, 0.7857, 0.6027], ["O", 0.9603, 0.2577, 0.6978], ["O", 0.8684, 0.8915, 0.4757], ["Sc", 0.08, 0.144, 0.5564], ["O", 0.692, 0.7774, 0.5112], ["O", 0.8313, 0.4325, 0.9683], ["O", 0.3757, 0.2071, 0.6253], ["O", 0.7477, 0.242, 0.883], ["O", 0.3438, 0.9727, 0.6719], ["O", 0.1604, 0.669, 0.7181], ["Sc", 0.0975, 0.6008, 0.7737], ["O", 0.2954, 0.5022, 0.6179], ["O", 0.6994, 0.1055, 0.6857], ["O", 0.25, 0.483, 0.8606], ["O", 0.5097, 0.7537, 0.8529], ["O", 0.6207, 0.5844, 0.6883], ["O", 0.4265, 0.3319, 0.9666], ["Sc", 0.0768, 0.1557, 0.7406], ["Zr", 0.3314, 0.3216, 0.7463], ["Sc", 0.4563, 0.549, 0.6484], ["O", 0.0855, 0.0242, 0.6921], ["Sc", 0.3653, 0.3765, 0.9068], ["O", 0.6133, 0.1799, 0.5972], ["Zr", 0.9812, 0.3449, 0.6367], ["Sc", 0.3313, 0.7438, 0.7442]]}, "definitions": "The barrier for holes is the channel's valence edge less the insulator's, and that for electrons is the insulator's conduction edge less the channel's. By our own rule, the glass's valence edge passes over one filled level for every 20 anions, which in oxides usually puts it 0.2 to 0.7 eV under the highest, and with nitrogen can put it further. Its conduction edge passes over up to as many empty levels that are spread over fewer than ten atoms.", "run_times": ["r²SCAN and HSE06 on the channel's crystal in our DFT code (8 atoms): 26 s on 16 vCPUs (Intel Xeon).", "melt, quench and vibrations of the glass with PET-MAD, 6 runs (108 atoms): 1,836 to 2,384 s each on 4 vCPUs (AMD EPYC).", "r²SCAN relaxation of the glass in our DFT code, 6 runs (108 atoms): 117 to 609 s each on 16 vCPUs (AMD EPYC, Intel Xeon).", "levels of the glass in our DFT code, once with HSE06 and twice with dielectric-dependent PBE0, 6 runs (108 atoms): 247 to 283 s each on 16 vCPUs (AMD EPYC).", "melt and quench of the insulator on the channel with PET-MAD, 10 runs (220 atoms): 997 to 1,579 s each on 16 vCPUs (AMD EPYC).", "r²SCAN relaxation of the stack in our DFT code, 10 runs (220 atoms): 108 to 362 s each on 16 vCPUs (AMD EPYC, Intel Xeon)."]}